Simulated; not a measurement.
{"formula": "BaBi5", "space_group": "Cmmm", "property": "relaxed structure and formation energy", "method": {"name": "r²SCAN+rVV10", "program": "our DFT code"}, "notes": ["A learned potential took the relaxation's first steps, and DFT finished it. No distortion of lower symmetry was looked for, except any that an order of spins or orbitals brings, so the crystal may be unstable against one.", "The values with spin–orbit coupling rest on a further run, with no atom moved. All the others leave it out. In our tests on six compounds, our DFT code and VASP differed by 0.01 eV per atom on average in the coupling's effect on the formation energy.", "The hull is built from a list of measured and predicted phases of these elements, in the same method. Most of those were relaxed by a learned potential and then loosely by DFT, which in a few left the potential's cell as it was.", "Without spin–orbit coupling, which lowers free atoms of Tl, Pb, Bi and Po, the cohesive energy is too high.", "The states at the Fermi level are averaged over about 0.1 eV.", "A label such as Bi1 counts that element's sites, in the structure's order.", "The formation energy is relative to bcc Ba and rhombohedral Bi."], "structure": {"cell": {"a": 5.601, "b": 16.189, "c": 4.446}, "sites": [["Ba", "2a", 0, 0, 0], ["Bi", "2c", 0.5, 0, 0.5], ["Bi", "4i", 0, 0.3486, 0], ["Bi", "4j", 0, 0.1985, 0.5]], "relaxed_in": "r²SCAN+rVV10", "before_relaxation": {"source": "a calculated one from the Alexandria database", "space_group": "Cmmm", "cell": {"a": 5.634, "b": 16.372, "c": 4.501}, "sites": [["Ba", "2a", 0, 0, 0], ["Bi", "2c", 0.5, 0, 0.5], ["Bi", "4i", 0, 0.3469, 0], ["Bi", "4j", 0, 0.1963, 0.5]]}}, "values": {"formation_energy_eV_per_atom": -0.304, "energy_above_hull_meV_per_atom": 104, "cohesive_energy_eV_per_atom": 2.8, "band_gap_eV": 0.0, "states_at_fermi_level_per_eV_per_atom": 0.54, "unenhanced_sommerfeld_coefficient_mJ_per_K2_per_mol_of_atoms": 1.26, "density_g_per_cm3": 9.74, "volume_Å3_per_atom": 33.59, "magnetic_order": "none", "formation_energy_with_spin_orbit_eV_per_atom": -0.321, "band_gap_with_spin_orbit_eV": 0.0, "states_at_fermi_level_with_spin_orbit_per_eV_per_atom": 0.6, "dimensions_of_bonding": 3, "is_polar": false, "nearest_neighbours_Å": {"Bi–Bi": 3.26, "Ba–Bi": 3.58}, "neighbours": {"Ba": "12 Bi (4 at 3.58, 4 at 3.72 and 4 at 3.91 Å)", "Bi1": "4 Bi at 3.31 Å and 4 Ba at 3.58 Å", "Bi2": "8 Bi (2 at 3.29, 2 at 3.31 and 4 at 3.66 Å) and 2 Ba at 3.72 Å", "Bi3": "8 Bi (2 at 3.26, 2 at 3.29 and 4 at 3.66 Å) and 2 Ba at 3.91 Å"}, "lowest_mixture_of_other_formulas": [{"formula": "BaBi2", "space_group": "P2_1/m", "share_of_atoms": 0.5, "formation_energy_eV_per_atom": -0.817, "structure_is_by_analogy": true}, {"formula": "Bi", "share_of_atoms": 0.5}], "energy_above_that_mixture_meV_per_atom": 104}, "notes_on_the_results": {"notes": ["Another structure of this formula, one from Alexandria in space group Immm, lies 46 meV per atom below the crystal. That structure has a formation energy of −0.350 eV per atom and 34.3 Å³ per atom, and is listed with 6 atoms in its primitive cell. On its own mesh of k-points, that structure's gap is zero in r²SCAN+rVV10.", "No moments survive from a start with parallel spins."], "on_the_method": {"known_error": "On compounds with a large volume per atom in our tests, it missed measured formation enthalpies by 0.06 eV per atom and volumes by 1.7% on average. Its competing phases and elements may have used any of our builds. Put on one zero, their energies agreed within 0.13 meV per atom in nine of ten, but about one magnetic run in fifty ended in another state."}}, "run_times": {"relaxation_and_ground_state": ["The learned potential PET-MAD, first guess at the structure, which DFT may not use (6 atoms): 10 s on 4 vCPUs (Intel Xeon).", "Our DFT code, r²SCAN+rVV10 single point, 4 runs (6 atoms): from 13 s (200 k-points, light settings) to 31 s (432 k-points) on 4 vCPUs (Intel Xeon), summing to 79 s.", "Our DFT code, r²SCAN+rVV10 relaxation, 2 runs (6 atoms): 14 s (200 k-points, 11 steps) and 20 s (432 k-points, 6 steps) on 16 vCPUs (Intel Xeon).", "Our DFT code, r²SCAN+rVV10 single point with band energies (6 atoms, 224 k-points, bands at 182 k-points): 21 s on 16 vCPUs (Intel Xeon).", "Our DFT code, r²SCAN+rVV10 single point with density of states (6 atoms, 105 k-points, 840-point k-mesh for the density of states): 9 s on 16 vCPUs (Intel Xeon).", "Our DFT code, r²SCAN+rVV10+SOC single point with density of states (6 atoms, 105 k-points, 840-point k-mesh for the density of states): 45 s on 16 vCPUs (Intel Xeon).", "Together these used 35 vCPU-minutes."]}}